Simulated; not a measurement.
{"formula": "Y6RhP2S3", "space_group": "C2/m", "property": "orbital make-up of the electronic states", "method": {"name": "r²SCAN, with Löwdin's projections of the states", "program": "our DFT code", "known_error": "In our tests on 61 crystals, our DFT code and VASP agreed within 0.05 eV on a centre and 1 point on a share nine times in ten, but another choice of orbitals often changes a share by 10 to 60% of itself, and typically moves a centre by 0.1 eV, or by 0.3 for an early metal's d and 0.7 for a metal's p."}, "notes": ["Our DFT code projects the states on free atoms' orbitals, made orthogonal by Löwdin's method, and our own script averages over energy, so counts and shares are approximate.", "A shell's centre is the mean energy of the middle 80% of its filled states, over all its element's atoms, and its marks are the means around their 10% and 90% points. Its count includes its share of the bonds, so a formally empty shell has one too.", "Energies are from the Fermi level, and states are counted down to −12 eV, or −17 for Y 4d, P 3p and S 3p. A shell may have gaps between its marks, so its centre is a mean and needn't be a level. Weight in a distant band can pull a mark far out, and the centre too.", "Densities of states are of both spins, and are converged to about 5%, except beside narrow peaks and in dips. Those at the Fermi level are averaged over about 0.1 eV, so beside a steep edge they take in its tail.", "The rest of the states lies in shells that aren't named, such as most elements' outer s, or in no orbital, as between the atoms. Most metals' empty p shells aren't projected on, so their neighbours' counts and shares take in part of that weight.", "The d shell of Y is wide enough to take in part of the neighbours' states, so its weight in the filled states and at the Fermi level can be too high."], "values": {"filled_shells": {"Y 4d": {"electrons_per_atom": 2.0, "centre_eV": null, "lower_mark_eV": null, "upper_mark_eV": -0.3}, "Rh 4d": {"electrons_per_atom": 8.5, "centre_eV": -2.52, "lower_mark_eV": -3.3, "upper_mark_eV": -2.0}, "P 3p": {"electrons_per_atom": 4.0, "centre_eV": -3.23, "lower_mark_eV": -4.4, "upper_mark_eV": -2.3}, "S 3p": {"electrons_per_atom": 4.7, "centre_eV": -4.98, "lower_mark_eV": -5.8, "upper_mark_eV": -3.6}}, "states_at_the_fermi_level_per_eV_per_atom": 0.44, "mean_states_per_eV_per_atom_in_ranges_from_the_fermi_level": {"−1.5 to 0 eV": 0.18, "−0.3 to 0 eV": 0.38, "0 to 0.3 eV": 0.48, "0 to 1.5 eV": 0.47}, "shares_at_the_fermi_level_percent": {"Y 4d": 77, "Rh 4d": 4, "S 3p": 3, "P 3p": 3, "the rest": 12}, "states_at_the_fermi_level_per_eV_per_atom_of_its_element": {"Y 4d": 0.68, "Rh 4d": 0.23, "P 3p": 0.074, "S 3p": 0.056}}, "structure": {"cell": {"a": 17.335, "b": 3.949, "c": 8.022, "beta": 103.64}, "sites": [["Y", "4i", 0.1626, 0, 0.0868], ["Y", "4i", 0.1692, 0, 0.579], ["Y", "4i", 0.4994, 0, 0.7541], ["Rh", "2a", 0, 0, 0], ["P", "4i", 0.3337, 0, 0.6652], ["S", "2c", 0, 0, 0.5], ["S", "4i", 0.3303, 0, 0.1674]], "relaxed_in": "r²SCAN", "starting_structure": "a calculated one from the Alexandria database"}, "ground_state": {"method": "r²SCAN", "program": "our DFT code", "energy_above_hull_meV_per_atom": 60, "magnetic_order": "none"}, "notes_on_the_results": {"notes": ["Part of Y 4d lies far down, among the s bands, which pull its lower mark down to −9.2 eV, and can pull its centre too, which comes out at −3.46 eV, so neither is given as a value.", "Within 1.5 eV of the Fermi level the density of states, per eV and atom and averaged over about 0.1 eV, is highest (0.56) at +1.20 eV. Unaveraged, it is under 0.002, as in a gap or a very light band, from about −1.28 to −1.08 eV."]}, "run_times": {"this_property": ["Our DFT code, r²SCAN single point with density of states (12 atoms, 405 k-points, 2,601-point k-mesh for the density of states): 80 s on 16 vCPUs (AMD EPYC)."]}}